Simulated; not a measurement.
{"formula": "Ba2PdCrO6", "space_group": "P-3m1", "property": "magnetic ordering temperature, exchange couplings and magnons", "method": {"name": "r²SCAN fit to collinear orders' energies, with a classical Monte Carlo", "program": "The DFT code and UppASD 6.0.2", "known_error": "On insulators in our tests, it came within a quarter of the measured ordering temperature for 8 of 17, and was mostly too high."}, "notes": ["These values belong to the calculated collinear order, which may well not be the real one, and another order would have others.", "The couplings are from the energies of collinear orders, with the relaxed crystal held. 12 runs were made, in cells of up to 40 atoms. The k-meshes have 32 to 75 points.", "The Curie–Weiss temperature is much rougher than an ordering temperature, and can have the wrong sign where couplings compete.", "A coupling's neighbours are the number of such pairs that an atom of its first site has, on average.", "With the same couplings, quantum spins S would have mean-field and Curie–Weiss temperatures (S + 1)/S times as large as these classical ones.", "For Cr, Mn, Fe and Ni, r²SCAN's couplings are about 1.2 to 2.2 times too strong (judging by Alaei et al., arXiv:2504.15764). Classical spins order too low, which partly hides that in the temperature.", "The remaining notes are on the crystal's structure and ground state.", "r²SCAN can choose the wrong magnetic order, or give one to a crystal that really has none."], "caution": "The crystal's structure or ground state is in some doubt; see the notes after the results.", "values": {"curie_temperature_K": 3.9, "mean_field_temperature_K": 11, "curie_weiss_temperature_K": 11, "model_keeps_the_order": true, "magnon_bandwidth_meV": 6.4, "spin_wave_stiffness_meV_Å2": 4.7, "exchange_stiffness_pJ_per_m": 0.03, "mean_spins_with_what_they_induce_μB": {"Cr": 2.0}, "chief_couplings": [{"pair": "Cr–Cr", "distance_Å": 4.97, "neighbours": 2, "J_meV": 1.31}, {"pair": "Cr–Cr", "distance_Å": 5.74, "neighbours": 6, "J_meV": -0.07}, {"pair": "Cr–Cr", "distance_Å": 7.59, "neighbours": 12, "J_meV": 0.05}]}, "structure": {"cell": {"a": 5.739, "c": 4.968}, "sites": [["Ba", "2d", "1/3", "2/3", 0.2452], ["Pd", "1a", 0, 0, 0], ["Cr", "1b", 0, 0, 0.5], ["O", "6i", 0.1531, 0.8469, 0.7377]], "relaxed_in": "r²SCAN", "starting_structure": "a calculated one from the Alexandria database"}, "ground_state": {"method": "r²SCAN", "program": "dft", "energy_above_hull_meV_per_atom": 160, "magnetic_order": "ferromagnetic", "kind_of_order_is_decided_in_this_method": false}, "notes_on_the_results": {"notes": ["They are fitted to E = −Σ J e·e over pairs of unit vectors, so a positive J favours parallel spins. There are 3 couplings, out to 7.6 Å, which take in those of longer bonds. The fit misses the energies by 0.01 meV per spin, where those energies span 3.2 meV per spin.", "All of one atom's couplings add up to: Cr +2.81 meV.", "In the model this order is stable against every small turn, so no spiral, canting or other order lies lower.", "The magnons are from linear spin-wave theory without anisotropy. Their stiffness is the geometric mean of three principal values that run from 1.6 to 40 meV Å².", "The remaining notes are on the crystal's structure and ground state.", "The magnetic order is undecided, since the lowest states are too close to rank with confidence.", "The gap depends on the order: in r²SCAN and on the same k-points, another state, with opposed spins and no net moment, has a gap that is 0.11 eV wider.", "Without a U, the gap in r²SCAN of a compound with moments on an open d shell can be several times too narrow."]}, "run_times": {"this_property": ["r²SCAN single point, 10 runs (spin-polarised): from 12 s (20 atoms, 60 k-points) to 77 s (40 atoms, 45 k-points) on 16 vCPUs, summing to 3.8 min.", "r²SCAN single point, 2 runs (20 atoms, 75 k-points, spin-polarised): 14 to 19 s each on 4 vCPUs (AMD EPYC).", "UppASD, classical Heisenberg Monte Carlo temperature scan with the model's ground state and spin waves (1 spin and 10 couplings per cell, supercells of some thousands of spins): 27 s on 16 vCPUs (AMD EPYC).", "Together these used 70 vCPU-minutes."]}}